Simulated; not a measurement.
{"formula": "SrPtIn3", "space_group": "I4mm", "property": "electric field gradients and quadrupole couplings", "method": {"name": "r²SCAN", "program": "dft", "known_error": "These runs use's own PAW data, which differ from the ground state's."}, "notes": ["The gradients are for atoms at rest. Vzz is the tensor's principal value of largest size. A coupling is the size of eQVzz/h, for the isotope's tabulated quadrupole moment Q (Stone, IAEA, INDC(NDS)-0833, 2021). A site's number counts its element's sites in the structure's order.", "Spin–orbit coupling is left out, which can move the gradients at and beside Pt and In. In our tests it moved some heavy elements' by next to nothing, and Bi's in Bi₂Se₃ by over half.", "At Sr, In1 and In2, a coarser mesh of k-points may change the gradient by up to a quarter, or by 0.04 × 10²¹ V/m² where it is small.", "We haven't compared a gradient at Pt with measurement, so the known error doesn't cover it."], "structure": {"cell": {"a": 4.642, "c": 11.925}, "sites": [["Sr", "2a", 0, 0, 0], ["Pt", "2a", 0, 0, 0.384], ["In", "2a", 0, 0, 0.605], ["In", "4b", 0, 0.5, 0.2651]], "relaxed_in": "r²SCAN", "starting_structure": "a calculated one from the Alexandria database"}, "values": {"sites": {"Sr": {"Vzz_1e21_V_per_m2": 4.41, "asymmetry": 0.0, "isotope": "87Sr", "quadrupole_coupling_size_MHz": 32.5, "highest_NQR_line_MHz": 5.42}, "Pt": {"Vzz_1e21_V_per_m2": -4.21, "asymmetry": 0.0, "Vzz_axis": "along c (towards a neighbouring In)"}, "In1": {"Vzz_1e21_V_per_m2": -7.8, "asymmetry": 0.0, "isotope": "115In", "quadrupole_coupling_size_MHz": 146, "highest_NQR_line_MHz": 24.3}, "In2": {"Vzz_1e21_V_per_m2": 9.39, "asymmetry": 0.13, "isotope": "115In", "quadrupole_coupling_size_MHz": 175, "highest_NQR_line_MHz": 29.2}}}, "ground_state": {"method": "r²SCAN", "program": "dft", "energy_above_hull_meV_per_atom": 33, "magnetic_order": "none"}, "notes_on_the_results": {"notes": ["By Löwdin's projections in the DFT code, Pt's d orbitals hold 9.13 electrons, and dxy + dx²−y² − (dxz + dyz)/2 − dz² is 0.00, with z along the axis of Vzz. These counts move charge from anions to cations, so they compare only between sites with like neighbours, and to about 0.03 electron. A positive imbalance makes Vzz more positive, but uneven p orbitals, which aren't counted, often outweigh it.", "The gradient at Pt is what is left of large parts that cancel."]}, "run_times": {"this_property": ["r²SCAN single point with electric field gradients (5 atoms, 3,087 k-points): 34 s on 4 vCPUs (Intel Xeon).", "r²SCAN single point with electric field gradients on a coarser k-mesh as a check (5 atoms, 1,600 k-points): 29 s on 4 vCPUs (Intel Xeon).", "r²SCAN single point (5 atoms, 864 k-points): 45 s on 4 vCPUs (Intel Xeon).", "Together these used 7.2 vCPU-minutes."]}}